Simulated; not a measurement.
{"material": "amorphous B₅₅C₄₅ at 2.778 g/cm³", "family": "covalent amorphous films", "design": {"base": "B", "second": "C", "second_percent": 45, "third": null, "third_percent": 0, "fourth": null, "fourth_percent": 0, "packing": 97}, "nominal_atomic_percent": {"B": 55.0, "C": 45.0}, "method": "One cell of this glass, which learned potentials quenched from the melt and DFT then relaxed. One cell's values scatter about the glass's. Springs hindered gas molecules from forming while it was hot, and where there is Si they also hinder any O from bonding to C or H. The density is an input. So fast a quench leaves far more dangling bonds than a real film has, and the composition may really crystallise or unmix. VASP then calculated the cells in r²SCAN+rVV10 at one k-point, without spin. A cell counts as relaxed if no force is over 0.15 eV/Å. A learned potential proposes how the ions follow a strain or a field, and directions in which it slides are pinned. That can leave one cell's modulus a fifth too high. The moduli are Voigt's averages, an upper bound. Neighbours are counted within 0.4 Å of the sum of their covalent radii but not across four-membered rings, and their means are over the atoms other than hydrogen. The mean bond length averages each kind of bond's median, and leaves out bonds to hydrogen. The formation energy is from the elements' crystals and molecules, whose runs had their own cutoff and k-meshes, with no correction. The electrons' responses are plain r²SCAN's. The spectrum is of independent electrons on a finer mesh, with the empty bands raised by HSE06's shift. The index is at 633 nm, from ε∞ in a finite field, with that spectrum's dispersion. A defect's absorption can pull a cell's index below √ε∞.", "check_against_measurements": {"summary": "Against measurements on deposited films, at their measured densities, this method's mean error, and its root-mean-square error in a change, were: Young's modulus 15% high and 31% (9 cases, and 4 with no value); index 31% high and 76% (10 cases, and 7 with no value); dielectric constant κ 4% low and 23% (13 cases, and 1 with no value). Over amorphous materials of all sorts, they were 1% high and 2% for 50 bond lengths, and 1% high and 13% for 53 coordination numbers. The index did no better than predicting no change. No formation energy or thermal conductivity was compared.", "properties": {"Young's modulus": {"bar": "missed, with an error in a change of 31%, against a bar of 22% and 143% for predicting no change", "least_change_taken_as_resolved": "37%"}, "dielectric constant κ": {"bar": "missed, with an error in a change of 23%, against a bar of 15% and 40% for predicting no change", "least_change_taken_as_resolved": "27%"}, "mean bond length": {"bar": "missed, with an error in a change of 2.7% among films, against a bar of 2% and 22% for predicting no change", "least_change_taken_as_resolved": "4%"}, "mean coordination number": {"bar": "missed, with an error in a change of 13% (15% among films), against a bar of 10% and 69% for predicting no change", "least_change_taken_as_resolved": "17%"}}, "failed": {"refractive index": "an error in a change of 76%, against a bar of 3.5% and 18% for predicting no change"}}, "atoms_in_the_cell": {"B": 56, "C": 46}, "density_g_per_cm3": 2.778, "mean_coordination": 4.529, "mean_bond_length_angstrom": 1.634, "formation_energy_ev_per_atom": 0.353, "pressure_gpa": 13.497, "hse06_gap_between_levels_at_gamma_ev": 0.777, "failures": ["It gave no elastic constants. The learned potential, which proposes the ions' moves, kept sliding into other minima.", "It gave no response to a field. Its ε∞ was very uneven or far too large, as a level in the gap can make it, and is left out."], "structure_from_the_learned_potential": {"cubic_cell_side_angstrom": 8.846, "positions_angstrom": {"B": [[6.511, 2.614, 5.262], [0.158, 2.972, 4.584], [2.481, 7.035, 2.555], [4.58, 3.159, 5.054], [7.392, 8.695, 4.103], [6.721, 7.449, 1.995], [8.649, 1.113, 8.034], [7.464, 4.439, 6.202], [7.593, 2.405, 0.075], [7.072, 5.775, 2.427], [1.922, 2.363, 1.955], [5.097, 4.928, 7.664], [6.488, 5.618, 8.623], [2.475, 6.841, 7.665], [3.557, 8.243, 1.765], [5.384, 0.298, 3.86], [1.507, 6.349, 4.858], [0.279, 5.483, 6.323], [6.705, 5.222, 4.049], [0.042, 2.049, 6.533], [1.935, 5.79, 1.307], [0.855, 7.843, 5.357], [0.739, 8.44, 0.789], [5.319, 1.161, 1.633], [0.462, 3.308, 1.845], [4.652, 7.161, 0.377], [7.175, 7.155, 5.429], [3.941, 2.787, 8.56], [4.67, 4.927, 4.974], [4.21, 0.047, 7.396], [5.088, 3.237, 3.101], [2.451, 8.728, 5.439], [2.733, 8.464, 8.188], [8.463, 0.368, 6.58], [1.612, 3.925, 4.565], [2.192, 2.04, 6.692], [0.756, 2.564, 8.231], [6.941, 2.268, 3.117], [0.273, 4.193, 3.322], [2.798, 5.138, 6.647], [3.3, 1.541, 3.081], [8.243, 4.658, 8.424], [8.434, 7.142, 8.177], [5.527, 0.998, 5.495], [3.696, 6.708, 6.474], [2.623, 1.864, 0.562], [1.906, 8.547, 2.124], [1.584, 8.208, 6.987], [4.795, 5.335, 0.768], [4.825, 8.118, 5.095], [6.224, 3.512, 0.964], [0.378, 1.599, 2.375], [1.838, 4.245, 2.336], [6.633, 7.652, 6.909], [4.521, 6.039, 2.79], [8.384, 5.637, 3.637]], "C": [[1.712, 0.969, 3.064], [6.027, 7.591, 4.303], [6.372, 3.078, 8.259], [1.437, 2.149, 5.282], [2.46, 0.237, 0.701], [0.97, 7.093, 1.797], [5.219, 2.262, 7.677], [2.853, 6.59, 4.028], [3.919, 7.438, 7.912], [6.096, 7.781, 0.596], [8.408, 2.742, 3.124], [4.372, 0.441, 2.607], [3.743, 2.867, 3.714], [5.905, 6.609, 3.211], [7.499, 0.992, 0.548], [7.742, 5.72, 5.228], [0.321, 5.774, 7.934], [8.273, 8.345, 5.392], [6.729, 4.395, 7.594], [5.824, 3.972, 4.248], [1.821, 0.969, 4.518], [2.868, 4.081, 3.551], [2.655, 4.422, 8.07], [2.779, 0.587, 6.836], [6.349, 5.018, 1.233], [8.704, 3.433, 0.378], [1.772, 5.659, 8.504], [7.98, 3.07, 5.764], [3.668, 5.322, 3.864], [7.848, 8.295, 2.639], [6.586, 1.247, 4.241], [8.539, 6.919, 2.618], [5.851, 2.53, 2.026], [3.419, 7.544, 5.12], [6.097, 0.431, 0.408], [4.027, 4.335, 8.711], [0.35, 8.471, 7.969], [2.277, 2.933, 7.969], [4.467, 5.382, 6.363], [5.131, 2.328, 6.164], [3.739, 6.549, 1.54], [1.563, 5.026, 5.679], [8.442, 0.45, 1.601], [6.896, 7.082, 8.332], [5.399, 0.822, 7.967], [5.77, 0.03, 6.683]]}}, "structure_relaxed_by_dft": {"cubic_cell_side_angstrom": 8.846, "positions_angstrom": {"B": [[6.657, 2.304, 5.456], [0.135, 2.949, 4.586], [2.445, 7.082, 2.53], [4.665, 3.157, 5.014], [7.619, 0.023, 4.13], [6.728, 7.494, 2.073], [8.666, 1.091, 8.106], [7.434, 4.366, 6.214], [7.547, 2.449, 0.138], [7.058, 5.748, 2.433], [1.906, 2.399, 1.926], [5.127, 4.958, 7.658], [6.493, 5.639, 8.647], [2.459, 6.887, 7.673], [3.559, 8.272, 1.755], [5.291, 0.475, 3.894], [1.448, 6.321, 4.868], [0.315, 5.543, 6.242], [6.8, 5.183, 4.091], [0.109, 1.969, 6.554], [1.937, 5.799, 1.282], [0.831, 7.761, 5.406], [0.688, 8.418, 0.781], [5.303, 1.166, 1.659], [0.431, 3.311, 1.833], [4.639, 7.181, 0.375], [7.15, 7.096, 5.438], [3.922, 2.84, 8.445], [4.553, 4.961, 4.97], [4.224, 0.023, 7.331], [5.081, 3.292, 3.147], [2.495, 8.757, 5.383], [2.762, 8.54, 8.159], [8.7, 0.246, 6.638], [1.569, 3.852, 4.608], [2.221, 2.063, 6.649], [0.832, 2.519, 8.367], [6.904, 2.304, 3.086], [0.295, 4.179, 3.364], [2.825, 5.097, 6.617], [3.235, 1.466, 3.342], [8.245, 4.664, 8.379], [8.45, 7.113, 8.173], [5.445, 0.883, 5.555], [3.694, 6.74, 6.432], [2.513, 1.928, 0.505], [1.905, 8.61, 2.049], [1.6, 8.245, 6.946], [4.782, 5.378, 0.717], [4.74, 8.087, 4.8], [6.162, 3.527, 0.98], [0.347, 1.603, 2.395], [1.839, 4.274, 2.27], [6.579, 7.609, 6.946], [4.519, 6.003, 2.737], [8.424, 5.639, 3.592]], "C": [[1.681, 1.0, 2.992], [5.986, 7.323, 4.404], [6.348, 3.084, 8.282], [1.5, 2.175, 5.255], [2.552, 0.301, 0.674], [0.955, 7.09, 1.751], [5.185, 2.257, 7.677], [2.726, 6.574, 3.994], [3.899, 7.459, 7.9], [6.092, 7.796, 0.654], [8.376, 2.744, 3.132], [4.348, 0.453, 2.664], [3.695, 2.88, 3.778], [5.898, 6.564, 3.209], [7.498, 1.025, 0.527], [7.776, 5.648, 5.294], [0.336, 5.772, 7.864], [8.259, 8.331, 5.418], [6.711, 4.384, 7.6], [5.729, 4.109, 4.201], [1.972, 1.018, 4.446], [2.864, 4.085, 3.457], [2.644, 4.456, 8.034], [2.788, 0.606, 6.792], [6.333, 5.017, 1.241], [8.682, 3.475, 0.381], [1.774, 5.67, 8.468], [8.0, 2.994, 5.812], [3.598, 5.346, 3.827], [7.897, 8.318, 2.694], [6.614, 1.236, 4.221], [8.598, 6.939, 2.66], [5.79, 2.542, 2.041], [3.374, 7.527, 5.06], [6.073, 0.454, 0.454], [4.02, 4.336, 8.697], [0.387, 8.451, 8.007], [2.277, 2.949, 7.934], [4.448, 5.396, 6.363], [5.218, 2.3, 6.139], [3.707, 6.54, 1.525], [1.592, 4.977, 5.668], [8.449, 0.46, 1.586], [6.916, 7.092, 8.373], [5.456, 0.825, 7.987], [5.82, 0.055, 6.799]]}}, "run_times": ["melt and quenches on learned NEPs in LAMMPS, and an anneal on PET-MAD-S 1.6, 6 runs (98 to 102 atoms): 4,090 to 6,763 s each on 4 vCPUs (AMD EPYC, Intel Xeon).", "r²SCAN+rVV10 relaxation in VASP, 6 runs (98 to 102 atoms): 329 to 1,590 s each on 16 vCPUs (AMD EPYC, Intel Xeon).", "r²SCAN response to a field in VASP, with no result: 36 s on 16 vCPUs (AMD EPYC).", "r²SCAN+rVV10 elastic constants in VASP, 5 runs (98 to 102 atoms): 504 to 1,342 s each on 16 vCPUs (AMD EPYC, Intel Xeon).", "HSE06 levels in VASP, 4 runs (98 to 102 atoms): 45 to 58 s each on 16 vCPUs (AMD EPYC, Intel Xeon).", "r²SCAN optical spectrum in VASP, 4 runs (98 to 102 atoms): 152 to 211 s each on 16 vCPUs (AMD EPYC, Intel Xeon).", "r²SCAN response to a field in VASP, 3 runs (98 to 102 atoms): 507 to 739 s each on 16 vCPUs (AMD EPYC, Intel Xeon).", "r²SCAN+rVV10 force constants in VASP, 3 runs (98 to 102 atoms): 452 to 583 s each on 16 vCPUs (AMD EPYC, Intel Xeon).", "r²SCAN+rVV10 elastic constants in VASP, with no result: 362 s on 16 vCPUs (AMD EPYC)."]}